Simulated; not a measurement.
{"formula": "Sr3LaIr8", "space_group": "R3m", "property": "magnetic moments under pressure", "method": {"name": "r²SCAN, from cells of slightly less and more volume with the shape and atoms relaxed, at 0 K", "program": "dft", "known_error": "In our tests of r²SCAN on three strongly magnetic metals, the net moment's fall with pressure was within 12% of the measured one in two of them, but three times too small in YFe₂, and in 29 crystals whose d ln m/d ln V was 1 or more, another meta-GGA found no magnetic order in half, and typically differed by a factor of two in the rest."}, "notes": ["The values leave out spin–orbit coupling."], "caution": "Some of these results are doubtful; see the notes after them.", "values": {"log_moment_slope_with_log_volume": 2.15, "hydrostatic_bulk_modulus_GPa": 167}, "structure": {"cell": {"a": 5.447, "c": 26.67}, "sites": [["Sr", "3a", 0, 0, 0], ["Sr", "3a", 0, 0, 0.1238], ["Sr", "3a", 0, 0, 0.4972], ["La", "3a", 0, 0, 0.6234], ["Ir", "3a", 0, 0, 0.3113], ["Ir", "3a", 0, 0, 0.8112], ["Ir", "9b", 0.1663, 0.8337, 0.895], ["Ir", "9b", 0.1673, 0.8327, 0.3939]], "relaxed_in": "r²SCAN", "starting_structure": "a calculated one from the Alexandria database"}, "ground_state": {"method": "r²SCAN", "program": "dft", "energy_above_hull_meV_per_atom": 31, "magnetic_order": "ferromagnetic"}, "notes_on_the_results": {"notes": ["With 2% less and more volume (steps of 0.02 in ln V), and the shape and atoms relaxed, in the same magnetic order, the pressure changes by +3.49 and −3.17 GPa, which is a bulk modulus of 167 GPa. Each 1% of volume changes a by 0.34% and c by 0.33%.", "The integral of the spin density's size, which is 0.16 μB per atom, changes by −4.23% when squeezed and by +4.36% when stretched, so d ln m/d ln V is 2.15. The net moment changes by −0.057 and +0.058 μB per formula unit.", "Its elastic constants didn't settle whether the structure is mechanically stable, and these results are for it with its symmetry kept.", "The remaining notes are on the crystal's structure and ground state.", "DFT often gives a metal weak moments that the real one lacks, so this one's may not be real.", "Spin–orbit coupling takes the ground state's density of states at the Fermi level from 0.72 to 0.97 per eV per atom. So large a change may come from a sharp peak, and is then unreliable.", "Spin–orbit coupling takes the ground state's largest spin moment from 0.21 to 0.07 μB."]}, "run_times": {"this_property": ["r²SCAN relaxation in a fixed cell, 5 runs (12 atoms, 500 k-points, spin-polarised): from 31 s (3 steps) to 76 s (4 steps) on 16 vCPUs, summing to 4.1 min."]}}